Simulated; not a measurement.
{"formula": "MnCoC", "space_group": "P2_1/c", "property": "relaxed structure and formation energy", "method": {"name": "r²SCAN", "program": "dft", "known_error": "On magnetic metals in our tests, it missed measured formation enthalpies by 0.08 eV per atom and volumes by 2% on average. Its competing phases and elements may have used any of our builds. Put on one zero, their energies agreed within 0.13 meV per atom in nine of ten, but about one magnetic run in fifty ended in another state."}, "notes": ["A learned potential took the relaxation's first steps, and DFT finished it. No distortion of lower symmetry was looked for, except any that an order of spins or orbitals brings, so the crystal may be unstable against one.", "The hull is built from a list of measured and predicted phases of these elements, in the same method. Most of those were relaxed by a learned potential and then loosely by DFT, which in a few left the potential's cell as it was.", "In our tests the cohesive energies of 22 transition metals missed by 0.4 eV per atom on average, and a compound carries its elements' errors in proportion.", "The states at the Fermi level are averaged over about 0.1 eV.", "Our list of phases has no other structure of this formula, so none was compared.", "r²SCAN puts the magnetic metals Cr, Fe and Co too low in energy beside many of their compounds, so one that has been made can seem unstable, most of all where that element is among its competing phases. In our tests, the formation energies of CoSb, Co₂P, Zr₂Co, HfCo₂, FeGe, FeSi and Cr₃Si lay about 0.1 to 0.2 eV per atom above measured ones, but those of Pt's alloys with Cr or Fe (CrPt₃, FePt, FePt₃ and Fe₃Pt) lay about as far below.", "r²SCAN can give a metal moments that are too large, or that the real one lacks, and can choose the wrong order."], "values": {"formation_energy_eV_per_atom": 0.093, "energy_above_hull_meV_per_atom": 219, "cohesive_energy_eV_per_atom": 5.1, "band_gap_eV": 0.0, "states_at_fermi_level_per_eV_per_atom": 0.51, "unenhanced_sommerfeld_coefficient_mJ_per_K2_per_mol_of_atoms": 1.2, "density_g_per_cm3": 7.17, "volume_Å3_per_atom": 9.72, "magnetic_order": "ferromagnetic", "kind_of_order_is_decided_in_this_method": true, "net_moment_μB_per_formula_unit": 3.54, "dimensions_of_bonding": 3, "is_polar": false, "nearest_neighbours_Å": {"Co–C": 1.87, "Mn–C": 1.96}, "neighbours": {"Mn": "3 C (1 at 1.96, 1 at 1.97 and 1 at 1.98 Å), 6 Co at 2.66 to 2.82 Å and 6 Mn (1 at 2.68, 1 at 2.73 and 4 at 2.75 Å)", "Co": "3 C (1 at 1.87, 1 at 1.91 and 1 at 1.92 Å), 6 Co at 2.61 to 2.77 Å and 6 Mn at 2.66 to 2.82 Å", "C": "3 Co (1 at 1.87, 1 at 1.91 and 1 at 1.92 Å) and 3 Mn (1 at 1.96, 1 at 1.97 and 1 at 1.98 Å) [CCo₃Mn₃ octahedron, angles 86 to 93°]"}, "lowest_mixture_of_other_formulas": [{"formula": "MnCo2", "space_group": "Cmmm", "share_of_atoms": 0.333, "formation_energy_eV_per_atom": -0.151, "structure_is_from": "our own calculations"}, {"formula": "Mn2Co", "space_group": "I4/mmm", "share_of_atoms": 0.333, "formation_energy_eV_per_atom": -0.227, "structure_is_from": "our own calculations"}, {"formula": "C", "share_of_atoms": 0.333}], "energy_above_that_mixture_meV_per_atom": 219}, "structure": {"cell": {"a": 4.821, "b": 4.408, "c": 5.492, "beta": 91.29}, "sites": [["Mn", "4e", 0.0869, 0.2534, 0.3805], ["Co", "4e", 0.4153, 0.739, 0.3793], ["C", "4e", 0.259, 0.5106, 0.6386]], "relaxed_in": "r²SCAN", "before_relaxation": {"source": "a calculated one from the Alexandria database", "space_group": "P2_1/c", "cell": {"a": 4.813, "b": 4.414, "c": 5.419, "beta": 90.9}, "sites": [["Mn", "4e", 0.08, 0.2497, 0.3857], ["Co", "4e", 0.4185, 0.7436, 0.3817], ["C", "4e", 0.2545, 0.5048, 0.6397]]}}, "notes_on_the_results": {"notes": ["Through its 3 C, Mn shares an edge with 1 Mn, and corners with 4 Mn (Mn–C–Mn 88 to 89°) and 9 Co. Through its 3 C, Co shares an edge with 1 Co, and corners with 9 Mn and 4 Co (Co–C–Co 93°).", "The formation energy is relative to antiferromagnetic δ-Mn (lower in r²SCAN than its usual form), ferromagnetic fcc Co (lower in r²SCAN than its usual form) and graphite."]}, "run_times": {"relaxation_and_ground_state": ["The learned potential PET-OMat, first guess at the structure, which DFT may not use (12 atoms): 8 s on 4 vCPUs (Intel Xeon).", "r²SCAN single point, 2 runs (12 atoms): 24 s (80 k-points, spin-polarised) and 34 s (360 k-points, light settings) on 4 vCPUs (Intel Xeon).", "r²SCAN single point, 23 runs (spin-polarised): from 8 s (12 atoms, 336 k-points, light settings) to 40 s (24 atoms, 180 k-points, light settings) on 16 vCPUs, summing to 6.7 min.", "r²SCAN relaxation, 3 runs (spin-polarised): from 20 s (12 atoms, 336 k-points, 7 steps) to 45 s (12 atoms, 320 k-points, 9 steps) on 16 vCPUs (AMD EPYC), summing to 89 s.", "r²SCAN single point (12 atoms, 360 k-points, spin-polarised, light settings): 2.9 min on 16 vCPUs (AMD EPYC).", "r²SCAN single point with band energies (12 atoms, 720 k-points, bands at 497 k-points, spin-polarised): 26 s on 16 vCPUs (AMD EPYC).", "Together these used 3.1 vCPU-hours."]}}